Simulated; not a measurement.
{"property": "XPS core-level shifts at a defect", "host": "zinc-blende GaAs", "formula": "GaAs", "space_group": "F-43m", "defect": "Se on a site of As next to an interstitial H", "symbol": "Se_As–H_i(0)", "charge": 0, "series": ["Core-level shifts of Se in zinc-blende GaAs", "Core-level shifts of the host's atoms around a guest on a site of As next to an interstitial H in zinc-blende GaAs"], "method": "Every value is calculated by DFT, and not measured, in the plane-wave PAW program VASP 6.6.1. The cell has 216 sites, on a lattice from r²SCAN in our DFT code, with one mean-value k-point, a cutoff of 410 eV, a finer grid for the density than usual and the PAW files As_GW, Ga_GW, H and Se_GW. The Ga that gets a hole has Ga_d_GW instead, whose d shell is in the valence, both with the hole and without, but not in the relaxation or the table of atoms. The start is the lowest state of this charge in an earlier search of many sites, shapes and spins, in r²SCAN and HSE06. Its relaxation is in the meta-GGA r²SCAN, as a closed shell. That state's bonds, charges and core levels are used to choose at most three atoms, within 5.5 Å of the defect. On that structure, r²SCAN, the screened hybrid HSE06 and the GGA PBEsol give each one's binding energy as the difference of two total energies (ΔSCF), without and with a whole core hole. Its electron leaves the cell, the valence electrons relax, and the atoms and the other core electrons are held. The hole has no spin, and there is no spin–orbit coupling. Such an energy holds a constant of the PAW file, so only its shift is given, from a reference in the same supercell. Our own code aligns each cell with the perfect one by its far atoms' core levels, and takes out the potential of a charged defect's images, as Kumagai and Oba's point charges (Phys. Rev. B 89, 195205) in the crystal's calculated static permittivity. Bader charges are from critic2, with the smooth valence density summed in the whole density's basins, so they can differ from all-electron ones. The warm-ups start from neutral atoms' density, which in a charged cell draws a harmless warning from VASP's mixer (BRMIX).", "definitions": "A positive shift is to a higher binding energy. It's that between two peaks of one sample, with one Fermi level, in the limit of few defects. A defect that moves the Fermi level also moves all the peaks together, which isn't counted. A charged defect's own potential is counted, with no screening by free carriers or by a nearby defect of the other sign. The initial-state part is from the Kohn–Sham core level in the ground state, and the screening part is the rest, which is negative where the electrons screen the hole better than at the reference. The final state is the one that an SCF with a closed shell reached, and there are no satellites, widths or intensities. Few atoms lie beside a dilute defect, so a shift doesn't show that its peak could be seen. A small v is a vacancy.", "lab_check": "This method missed its lab check, whose mark was a mean miss of 25%. On 36 shifts of a host's atom with one or two known bonds changed, r²SCAN's mean miss was 0.63 eV, or 56% of the measured shifts' mean size (59% in HSE06 and 52% in PBEsol). Of the 34 that were measured at 0.3 eV or more, it gave 33 the right sign and 1 almost no shift, but it gave the smaller shift of Si–H in silicon the wrong sign. All are lines of O, C, Si, Ge or As, so no metal's line was checked, and none was measured at a lone defect in a bulk crystal. They are of the same bond at a surface, at an interface or in a film, where its strain, screening and charge differ. Our shift was too large in 13 of the 14 where our defect was charged (mostly O–H), and too small in 15 of the 22 where it was neutral. On 6 shifts between two forms of a guest, mostly in heavily doped or implanted samples, r²SCAN's mean miss was 2.55 eV (89%), with every sign right. Most of that miss is from two shifts in SiO₂ between forms of opposite charge, which it made about 2.5 times too large.", "known_error": "In our tests in r²SCAN, a cell about twice as large moved 35 shifts at 16 charged defects by a mean 0.02 eV (1.5% of their mean size) and at most 0.08, and 12 shifts at 6 neutral ones by a mean 0.04 eV (6%) and at most 0.15, at a deep defect in silicon. A cutoff of 600 eV with harder PAW files for the light elements moved 20 shifts by a mean 0.01 eV (0.7%). Like atoms' core levels in the perfect cells differ by up to 0.04 eV, and mostly by under 0.01, so a shift of under 0.1 eV means little. Searching 61 defects again, with three times the random moves, found a lower state at 7 of their 183 stable charges (4%).", "notes": ["H has no core level.", "With one k-point, atoms that should be alike beside a deep defect in silicon can differ in their places and shifts, and the most shifted of them is the one given. This host's narrow gap probably gives it the same error.", "This PAW file for As freezes the shallow 3d shell that holds the hole, which can put its shifts off, above all beside O or F. "], "lines": [{"line": "Se 3d", "atom": "Se1", "which": "the defect's own Se", "neighbours_in_r²SCAN": "3 Ga at 2.49 Å", "Bader_charge_in_r²SCAN_e": -0.71, "against": "the line of Se_As(+1) in the same crystal", "shift_eV": {"r²SCAN": -0.68, "HSE06": -0.7, "PBEsol": -0.64}, "agreement_between_methods": "The three methods agree on the sign. They span 0.06 eV, or 9% of their mean size.", "parts_in_r²SCAN_eV": {"initial_state": -0.75, "screening": 0.07}, "alignment_and_images_included_in_r²SCAN_eV": -0.17, "reference_sites_in_r²SCAN": [{"neighbours": "4 Ga at 2.56 Å", "Bader_charge_e": -0.73}]}, {"line": "Ga 2p", "atom": "Ga3", "which": "the Ga whose bonds the defect changes most, or one of several such, which is on or near a site of its own, 1.6 Å from the nearest part of the defect", "neighbours_in_r²SCAN": "1 H at 1.62 Å and 3 As at 2.42 Å", "Bader_charge_in_r²SCAN_e": 0.74, "against": "the line of Ga in the perfect crystal", "shift_eV": {"r²SCAN": -0.45, "HSE06": -0.47, "PBEsol": -0.43}, "agreement_between_methods": "The three methods agree on the sign. They span 0.04 eV, or 9% of their mean size.", "parts_in_r²SCAN_eV": {"initial_state": -0.43, "screening": -0.02}, "alignment_and_images_included_in_r²SCAN_eV": 0.0, "reference_sites_in_r²SCAN": [{"neighbours": "4 As at 2.45 Å", "Bader_charge_e": 0.67}]}, {"line": "As 3d", "atom": "As15", "which": "of the As at and around the defect, the one with the largest initial-state shift, which is on or near a site of its own, 3.0 Å from the nearest part of the defect", "neighbours_in_r²SCAN": "4 Ga at 2.42 to 2.46 Å", "Bader_charge_in_r²SCAN_e": -0.67, "against": "the line of As in the perfect crystal", "shift_eV": {"r²SCAN": -0.14, "HSE06": -0.14, "PBEsol": -0.13}, "agreement_between_methods": "The three methods agree on the sign. They span 0.01 eV, or 7% of their mean size.", "parts_in_r²SCAN_eV": {"initial_state": -0.14, "screening": 0.0}, "alignment_and_images_included_in_r²SCAN_eV": 0.0, "reference_sites_in_r²SCAN": [{"neighbours": "4 Ga at 2.45 Å", "Bader_charge_e": -0.67}]}], "structure_in_r²SCAN": {"shape": "One Se lies on a 4-fold site of As, with 3 Ga at 2.49 Å. One H lies between the sites, with 1 Ga at 1.62 Å. Those two atoms are 4.92 Å apart.", "largest_force_eV_per_Å": 0.03, "triplet_above_the_closed_shell_at_this_structure_and_k_point_eV": 1.55, "references": {"Se_As(+1)": "One Se lies on a 4-fold site of As, with 4 Ga at 2.56 Å."}, "primitive_cell_Å": ["2.8340 -2.8341 0.0000", "-2.8340 0.0000 -2.8340", "2.8340 2.8341 0.0000"], "supercell_matrix": [[3, 6, 3], [3, 0, 3], [3, 0, -3]], "nearest_image_Å": 17}, "run_times": ["r²SCAN relaxation in VASP, with core levels and a triplet's single point, 2 runs (216 to 217 atoms): 892 to 1,306 s each on 16 vCPUs (AMD EPYC, Intel Xeon).", "r²SCAN relaxation of the perfect cell in VASP, with core levels (216 atoms): 655 s on 16 vCPUs (AMD EPYC).", "r²SCAN single point in VASP, and its Bader charges in critic2, 3 runs (216 to 217 atoms): 850 to 1,116 s each on 16 vCPUs (AMD EPYC, Intel Xeon).", "r²SCAN single points without a core hole and with each, in VASP, from a semilocal warm-up, 5 runs (216 to 217 atoms): 730 to 1,411 s each on 16 vCPUs (AMD EPYC, Intel Xeon).", "HSE06 single point without a core hole, in VASP, from a semilocal warm-up, 5 runs (216 to 217 atoms): 1,531 to 2,678 s each on 16 vCPUs (AMD EPYC).", "HSE06 single point with a core hole, in VASP, from a semilocal warm-up, 6 runs (216 to 217 atoms): 1,613 to 3,044 s each on 16 vCPUs (AMD EPYC, Intel Xeon).", "PBEsol single points without a core hole and with each, in VASP, from a semilocal warm-up, 5 runs (216 to 217 atoms): 446 to 754 s each on 16 vCPUs (AMD EPYC, Intel Xeon).", "PBEsol single point without a core hole, in VASP, from a semilocal warm-up (216 atoms): 140 s on 16 vCPUs (Intel Xeon)."]}